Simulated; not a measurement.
{"formula": "K3VO3S", "space_group": "P2_1/m", "property": "point defect", "of": {"defect": "Si on V's site"}, "method": {"name": "r²SCAN supercell at one k-point, searched from several starting structures in PBEsol, relaxed in VASP, given its energies by single points in our DFT code, corrected for its size, and set against HSE06's band edges", "program": "VASP 6.6.1 for the supercells' structures, with our DFT code for their energies, our DFT code for the band edges and the permittivity, and pydefect 0.10.1 for the correction", "known_error": "Twenty-four acceptors' levels were 0.26 eV from measured ones on average, and mostly too deep; formation energies were 0.5 eV off for Schottky and Frenkel pairs, nearly all in halides, and a like calculation of neutral oxygen vacancies was 0.8 eV off. All those tests but the oxygen vacancies' had VASP's energies for the supercells, and not our DFT code's. The cells weren't relaxed again in our DFT code, which would usually change the energies only slightly. A capture's relaxation and emission peak are more sensitive to that."}, "notes": ["Charges from +1 to −1 were calculated, in a supercell of 64 atoms whose images lie 11.3 Å apart. There, at one mean-value k-point, away from Γ, VASP relaxed nine defect structures with PBEsol, and then, with r²SCAN, the best at each charge that the defect held. A relaxation stops, often at its first step in the second functional, once it is predicted to gain under 4 meV more in the first or 8 meV in the second, and that gain is counted. One that runs out of steps may have up to 50 meV left. The size correction (after Kumagai and Oba) uses a static permittivity of 5.9 to 7.6 by axis.", "The remaining notes are on the crystal's structure and ground state.", "In a chromate or an alkali metal's vanadate, the gap in r²SCAN can be too wide, as four were by 15 to 23% in our tests."], "caution": "Some of these results are doubtful; see the notes after them.", "values": {"host_band_gap_eV": 4.34, "stable_charges": [0, -1], "transition_levels": [{"charges": "0/-1", "above_valence_band_eV": 1.09, "below_conduction_band_eV": 3.25}], "formation_energy_with_fermi_level_at_valence_band_top_eV": {"+1": null, "0": 2.02, "-1": 3.1}, "formation_energy_with_fermi_level_in_mid_gap_eV": 0.94, "growth_for_these_energies": {"favours_the_defect": "most", "chemical_potentials_from_elements_at_0_K_eV": {"Si": -4.17, "V": -4.11}, "in_equilibrium_with": ["solid K₃VO₂S₂ from the Materials Project", "solid K₂S from the Materials Project", "solid K₂SO₄ from the Materials Project", "solid K₂SiO₃ from the Materials Project"]}, "unpaired_electrons": {"0": 1, "-1": 0}, "capture_of_a_carrier": {"charge_before": 0, "captures": "electron", "zero_phonon_line_eV": 3.25, "relaxation_energy_eV": 0.67, "mean_phonon_energy_meV": 41, "huang_rhys_factor": 16.3, "classical_barrier_to_nonradiative_capture_eV": 2.48, "emission_peak_if_radiative_eV": 2.58, "emission_width_at_300_K_eV": 0.48}}, "structure": {"cell": {"a": 6.595, "b": 5.872, "c": 8.77, "beta": 103.12}, "sites": [["K", "2e", 0.1865, 0.25, 0.0313], ["K", "2e", 0.2551, 0.25, 0.4996], ["K", "2e", 0.7194, 0.25, 0.223], ["V", "2e", 0.8019, 0.25, 0.709], ["O", "2e", 0.6891, 0.25, 0.5157], ["O", "4f", 0.0485, 0.5161, 0.2425], ["S", "2e", 0.5556, 0.25, 0.8475]], "relaxed_in": "r²SCAN", "starting_structure": "a calculated one from the Materials Project"}, "ground_state": {"method": "r²SCAN", "program": "our DFT code", "energy_above_hull_meV_per_atom": 0, "magnetic_order": "none"}, "notes_on_the_results": {"notes": ["Aligned by the mean electrostatic potential, HSE06's valence-band top lies 0.43 eV below r²SCAN's, and its conduction-band bottom 0.52 eV above r²SCAN's, whose gap is 3.39 eV with the supercell's settings. Unless it is said below, a deep level stays put while those edges move, so its depth changes by that edge's shift.", "The formation energies and levels are from single points in our DFT code with r²SCAN, at the same k-point, on the structures that VASP relaxed: the perfect cell's and the defect's at charges of +1, 0 and −1. The elements' energies are our DFT code's too, as the chemical potentials are. The structures, the spins, the orbitals that decide which states count and the relaxation that follows a capture are VASP's. So are r²SCAN's own gap and band edges above, and the energy by which the perfect crystal traps a carrier, which therefore compares only roughly with the energies here.", "At a charge of −1, it has 3 O at 1.63 Å and 1 S at 2.23 Å, where V had 3 O at 1.69 Å and 1 S at 2.24 Å. At a charge of 0, with one unpaired electron and 85% of the atoms' spin on one S and two O, it has 3 O at 1.62 Å and 1 S at 2.20 Å, where V had 3 O at 1.69 Å and 1 S at 2.24 Å.", "At a charge of 0 the defect can capture an electron from the conduction-band bottom, which frees 3.25 eV. The atoms then move, by 2.5 amu^½ Å in mass-weighted distance, and give 0.67 eV to phonons, so the emission peaks at 2.58 eV. Of that relaxation, 0.34 eV is the correction for the cell's size, mostly for the ions' polarisation beyond it. The motion and its forces are only those within the cell. By the forces that set off that motion, the phonons' mean energy is 41 meV, and so the Huang–Rhys factor is 16. That makes the band 0.39 eV wide at half its height in the cold, and 0.48 eV at 300 K. The two states' parabolas cross 2.5 eV up, which is the classical barrier to capture without light. Any error in HSE06's gap passes into these energies. Stiff modes rule the phonons' mean energy, so the Huang–Rhys factor is a lower bound. The electron is taken from its band's edge, though by this method it first traps itself in this crystal, by 0.75 eV, which would lower the zero-phonon line by as much. In our tests in GaN, this method's emission peaks were 0.15 to 0.9 eV too low.", "O₂ is taken as no richer than at 1000 K and 1 bar, and all else is at 0 K. With the Fermi level less than 1.23 eV below the conduction-band bottom its energy is below zero, so it would form until it had pushed the Fermi level back.", "At a charge of +1, where it isn't stable, the last carriers may be the band's own, which only so small a cell holds near the defect. Only the nearest neighbours are listed, so longer bonds may be left out. In such a compound of V, HSE06's gap may be too wide as well as too narrow, and the levels' depths err with it. The edges' error also passes into the formation energies of charged states, and of those with a shallow or localised carrier.", "With two or more holes, this defect may have a lower structure than the search found, since two O atoms can then bond, and not every pair was tried. So the values that this is likeliest to change aren't given, and the others are for the structures that were found."]}, "run_times": {"this_property": ["Our DFT code, r²SCAN single point (16 atoms, 36 k-points): 10 s on 4 vCPUs (Intel Xeon).", "Our DFT code, HSE06 single point with band energies (16 atoms, 18 k-points, bands at 3 k-points): 74 s on 16 vCPUs (AMD EPYC).", "Our DFT code, r²SCAN single point with band energies (16 atoms, 75 k-points, bands at 4 k-points): 15 s on 4 vCPUs (Intel Xeon).", "Our DFT code, r²SCAN DFPT Γ-point phonons, permittivity and Born charges with their ground state (16 atoms, 36 k-points, further k-points of its own for the field's response): 24 s on 16 vCPUs (AMD EPYC).", "pydefect, finite-size charge corrections, 11 runs: 2 s each on 4 vCPUs, summing to 22 s.", "Our DFT code, r²SCAN single point, 4 runs (64 atoms, 1 k-point): from 22 s to 2.5 min (spin-polarised) on 4 vCPUs (Intel Xeon), summing to 5.0 min.", "Its runs, timed or not, include those on the perfect crystal, and any on an element, but not those behind its hull of competing phases."]}}